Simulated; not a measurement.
{"material": "amorphous Ga₀.₆Hf₀.₄O₁.₇ on AlGaAs₂", "family": "amorphous insulators on silicon, germanium and other cubic channels", "design": {"channel": "AlGaAs2", "host": "Ga", "guest": "Hf", "share": 0.4, "nitrogen": 0}, "what": "one cell of amorphous Ga₀.₆Hf₀.₄O₁.₇", "formula": "Ga24Hf16O68", "method": "Quenched from the melt with the learned potential PET-MAD, which also gave the vibrations, and relaxed with its cell in r²SCAN (our DFT code). The gap with vibrations is from one snapshot, so its difference from the gap at rest is noisy. A gap is at Γ. It passes over one filled level for every 20 anions, and up to as many empty ones that are spread over fewer than ten atoms. The optical permittivity is from r²SCAN in VASP.", "check_against_measurements": {"summary": "This method failed its check, against internal photoemission from one group on 12 channels and photoemission from seven groups on silicon. Between channels, a change in the insulator's conduction edge over the channel's valence edge was 0.68 eV off (root mean square), where 0.5 was allowed and predicting no change gives 0.70. A change of insulator was 0.69 eV off for electrons, against 0.64, and 0.87 for holes, against 0.92. Without silica, both were about twice as far off as predicting no change. Against internal photoemission, the conduction edges of insulators other than silica lay 0.5 eV too low on silicon, on average, and 0.5 eV too high on germanium. Barriers for holes were 0.7 eV too high on average, and Al₂O₃'s and HfO₂'s on silicon 0.9 to 2.3 eV too high. Nine of the alloy channels weren't compared, SiGe among them. The channel's gap, which the barrier for electrons subtracts, is unchecked, as are the density, the permittivity and the bonds.", "properties": {}}, "caveats": ["By our own rule, a cell is partly crystallised if its cations' strongest Bragg peak is over half a perfect crystal's. Glassy ones have 0.15 to 0.4 of it, and some lie between.", "The hybrid's gaps of these glasses can miss those of real films by about 2 eV either way. Silica's is 9.9 eV against a measured 8.9 (Afanas'ev and Stesmans, 2000)."], "quench_ps": 13.8, "partly_crystallised": false, "density_g_cm3": 6.146, "optical_permittivity_zz": 3.419, "gap_ev": {"r2scan": 3.407, "hse06": 4.501, "dielectric_dependent_pbe0": 5.666, "dielectric_dependent_pbe0_with_vibrations": 5.578}, "cations": {"Ga": {"anions_around": 4.333, "median_bond_angstrom": 1.87}, "Hf": {"anions_around": 6.375, "median_bond_angstrom": 2.107}}, "largest_force_left_ev_angstrom": 0.211, "structure_from_learned_potential": {"lattice_angstrom": [[11.57, 0.0, 0.0], [0.0, 11.57, 0.0], [0.0, 0.0, 11.57]], "sites_fractional": [["O", 0.2795, 0.1493, 0.7742], ["Ga", 0.1604, 0.9495, 0.3234], ["O", 0.0312, 0.4872, 0.9147], ["O", 0.4262, 0.5405, 0.5397], ["Ga", 0.1269, 0.5818, 0.0054], ["Ga", 0.8941, 0.1477, 0.9222], ["O", 0.6575, 0.0195, 0.5329], ["O", 0.8136, 0.196, 0.2063], ["Ga", 0.542, 0.7789, 0.6973], ["O", 0.2934, 0.9193, 0.2401], ["O", 0.2112, 0.4452, 0.0531], ["Hf", 0.2551, 0.4932, 0.5057], ["Ga", 0.0202, 0.1567, 0.4606], ["O", 0.675, 0.5255, 0.4477], ["O", 0.8135, 0.1096, 0.7916], ["O", 0.4972, 0.9519, 0.3424], ["Ga", 0.5649, 0.5689, 0.8397], ["Ga", 0.531, 0.7951, 0.3702], ["O", 0.512, 0.4051, 0.3106], ["O", 0.5573, 0.4022, 0.8561], ["O", 0.6124, 0.8975, 0.7759], ["O", 0.0105, 0.5101, 0.1984], ["O", 0.7838, 0.3437, 0.8048], ["O", 0.3444, 0.7666, 0.0229], ["O", 0.4608, 0.1809, 0.4207], ["Ga", 0.1651, 0.1555, 0.1695], ["Hf", 0.2926, 0.2033, 0.4319], ["O", 0.4217, 0.9984, 0.0633], ["O", 0.5222, 0.7267, 0.8846], ["O", 0.5006, 0.782, 0.53], ["O", 0.2657, 0.3036, 0.5718], ["O", 0.1637, 0.0719, 0.4302], ["O", 0.2741, 0.5732, 0.2299], ["Ga", 0.5136, 0.0351, 0.4786], ["Hf", 0.7583, 0.3966, 0.979], ["Hf", 0.8966, 0.0373, 0.2241], ["O", 0.2614, 0.6635, 0.459], ["O", 0.5644, 0.1566, 0.7419], ["O", 0.5413, 0.15, 0.2009], ["O", 0.0132, 0.2214, 0.8441], ["Hf", 0.4537, 0.5361, 0.228], ["O", 0.0685, 0.3847, 0.6985], ["Ga", 0.577, 0.5258, 0.5714], ["Hf", 0.6789, 0.1158, 0.0991], ["O", 0.8797, 0.4401, 0.58], ["O", 0.6889, 0.246, 0.3994], ["O", 0.8974, 0.0631, 0.4055], ["O", 0.6069, 0.6271, 0.6937], ["Hf", 0.9873, 0.7051, 0.2346], ["Ga", 0.5556, 0.2587, 0.3176], ["O", 0.6418, 0.8133, 0.0746], ["Hf", 0.0877, 0.3265, 0.9703], ["Ga", 0.6718, 0.0443, 0.7952], ["Ga", 0.9534, 0.5025, 0.4544], ["O", 0.1907, 0.6383, 0.8713], ["O", 0.9033, 0.6366, 0.3737], ["Ga", 0.4144, 0.0826, 0.7146], ["Hf", 0.2772, 0.7525, 0.1856], ["O", 0.3009, 0.1495, 0.2492], ["Ga", 0.4174, 0.0325, 0.2218], ["O", 0.3777, 0.758, 0.7169], ["O", 0.6259, 0.3771, 0.6095], ["Hf", 0.3304, 0.1027, 0.9464], ["Hf", 0.7493, 0.5674, 0.2958], ["O", 0.7797, 0.4449, 0.15], ["O", 0.0161, 0.2679, 0.3486], ["O", 0.9051, 0.8612, 0.2305], ["Hf", 0.9201, 0.2948, 0.6931], ["Ga", 0.63, 0.3068, 0.7516], ["O", 0.4119, 0.9822, 0.843], ["O", 0.7234, 0.99, 0.221], ["Ga", 0.1781, 0.2569, 0.6999], ["O", 0.8667, 0.0572, 0.045], ["O", 0.1774, 0.1536, 0.0103], ["O", 0.1137, 0.7, 0.106], ["Ga", 0.145, 0.5024, 0.7824], ["Ga", 0.7596, 0.1178, 0.4715], ["Hf", 0.5214, 0.887, 0.955], ["Ga", 0.3436, 0.695, 0.8698], ["Ga", 0.7494, 0.3681, 0.4954], ["Ga", 0.7411, 0.8318, 0.2112], ["O", 0.6967, 0.5652, 0.94], ["O", 0.8204, 0.228, 0.5685], ["O", 0.4438, 0.4766, 0.0743], ["O", 0.088, 0.2962, 0.1519], ["Ga", 0.3611, 0.6989, 0.569], ["O", 0.91, 0.3088, 0.0184], ["O", 0.402, 0.5472, 0.8424], ["Hf", 0.1634, 0.4409, 0.2433], ["O", 0.1217, 0.7967, 0.3025], ["O", 0.0469, 0.1842, 0.6144], ["O", 0.3846, 0.0411, 0.5694], ["O", 0.1035, 0.4927, 0.4121], ["Ga", 0.6826, 0.6605, 0.0617], ["O", 0.2249, 0.362, 0.8479], ["O", 0.2737, 0.3591, 0.3558], ["O", 0.4323, 0.7166, 0.2708], ["O", 0.2119, 0.5536, 0.6529], ["Hf", 0.9111, 0.338, 0.2146], ["O", 0.6351, 0.0236, 0.9568], ["O", 0.6739, 0.2592, 0.0094], ["Hf", 0.3811, 0.4027, 0.9391], ["O", 0.073, 0.0363, 0.2152], ["O", 0.4182, 0.2375, 0.9675], ["O", 0.8178, 0.679, 0.1562], ["O", 0.6113, 0.5917, 0.1863], ["O", 0.8442, 0.4209, 0.3581], ["O", 0.6797, 0.7517, 0.3345]]}, "structure_after_r2scan": {"lattice_angstrom": [[11.531, 0.009, -0.078], [0.009, 11.571, 0.096], [-0.078, 0.096, 11.375]], "sites_fractional": [["O", 0.2757, 0.1457, 0.773], ["Ga", 0.1635, 0.9465, 0.3272], ["O", 0.0323, 0.4827, 0.894], ["O", 0.4284, 0.5181, 0.4565], ["Ga", 0.1137, 0.5854, 0.9909], ["Ga", 0.8968, 0.1156, 0.8917], ["O", 0.6674, 0.033, 0.5548], ["O", 0.8152, 0.1953, 0.2015], ["Ga", 0.5243, 0.7766, 0.6986], ["O", 0.2979, 0.9179, 0.2465], ["O", 0.201, 0.454, 0.0497], ["Hf", 0.2586, 0.4787, 0.5042], ["Ga", 0.0299, 0.1533, 0.4643], ["O", 0.6854, 0.5399, 0.4648], ["O", 0.8254, 0.0725, 0.7612], ["O", 0.5068, 0.9557, 0.3506], ["Ga", 0.5505, 0.566, 0.8448], ["Ga", 0.5187, 0.7935, 0.3797], ["O", 0.5808, 0.4178, 0.307], ["O", 0.5363, 0.4022, 0.8502], ["O", 0.6083, 0.8975, 0.7578], ["O", 0.0079, 0.5059, 0.2042], ["O", 0.7818, 0.3417, 0.8013], ["O", 0.3256, 0.7713, 0.0293], ["O", 0.4757, 0.1932, 0.4125], ["Ga", 0.1676, 0.1514, 0.1695], ["Hf", 0.3058, 0.1974, 0.4308], ["O", 0.4319, 0.9942, 0.0615], ["O", 0.5243, 0.7348, 0.8808], ["O", 0.4718, 0.7716, 0.5364], ["O", 0.2812, 0.2983, 0.5712], ["O", 0.1704, 0.0695, 0.4347], ["O", 0.2682, 0.5761, 0.2418], ["Ga", 0.5267, 0.0506, 0.4779], ["Hf", 0.7654, 0.4033, 0.9784], ["Hf", 0.8969, 0.0386, 0.225], ["O", 0.2282, 0.6541, 0.4892], ["O", 0.5652, 0.1599, 0.7337], ["O", 0.5467, 0.1522, 0.1933], ["O", 0.0025, 0.2272, 0.8438], ["Hf", 0.4491, 0.5276, 0.2613], ["O", 0.0953, 0.4026, 0.6761], ["Ga", 0.5578, 0.5222, 0.5556], ["Hf", 0.6833, 0.1207, 0.087], ["O", 0.8845, 0.4565, 0.5865], ["O", 0.699, 0.2405, 0.4038], ["O", 0.9042, 0.0577, 0.4139], ["O", 0.5621, 0.6151, 0.6883], ["Hf", 0.9772, 0.7039, 0.231], ["Ga", 0.5756, 0.2633, 0.3042], ["O", 0.6408, 0.819, 0.0732], ["Hf", 0.084, 0.3261, 0.9717], ["Ga", 0.6765, 0.0378, 0.7315], ["Ga", 0.9537, 0.5078, 0.4514], ["O", 0.1875, 0.6413, 0.8574], ["O", 0.8981, 0.6366, 0.3714], ["Ga", 0.4144, 0.0919, 0.7129], ["Hf", 0.2686, 0.7504, 0.1905], ["O", 0.3067, 0.1453, 0.2488], ["Ga", 0.4248, 0.03, 0.2209], ["O", 0.3589, 0.7706, 0.733], ["O", 0.6155, 0.3775, 0.6057], ["Hf", 0.3289, 0.0961, 0.9472], ["Hf", 0.7305, 0.5585, 0.2927], ["O", 0.7724, 0.4455, 0.1525], ["O", 0.0114, 0.2599, 0.348], ["O", 0.8979, 0.8614, 0.2283], ["Hf", 0.9309, 0.3202, 0.6907], ["Ga", 0.6233, 0.3113, 0.7544], ["O", 0.413, 0.9855, 0.8374], ["O", 0.7237, 0.9938, 0.2171], ["Ga", 0.1872, 0.2606, 0.6976], ["O", 0.8764, 0.0654, 0.0379], ["O", 0.1757, 0.151, 0.0077], ["O", 0.1005, 0.6964, 0.0992], ["Ga", 0.176, 0.5012, 0.7763], ["Ga", 0.7771, 0.1252, 0.4818], ["Hf", 0.5387, 0.9006, 0.9431], ["Ga", 0.3384, 0.7042, 0.8858], ["Ga", 0.7454, 0.3758, 0.4998], ["Ga", 0.7327, 0.8338, 0.2155], ["O", 0.6896, 0.5659, 0.9376], ["O", 0.8265, 0.2417, 0.5782], ["O", 0.4108, 0.4197, 0.134], ["O", 0.0956, 0.2935, 0.1547], ["Ga", 0.3248, 0.6957, 0.5995], ["O", 0.918, 0.3341, 0.0295], ["O", 0.4016, 0.5574, 0.9091], ["Hf", 0.1658, 0.4401, 0.2396], ["O", 0.1174, 0.7961, 0.3001], ["O", 0.0512, 0.1976, 0.6171], ["O", 0.3908, 0.0577, 0.5608], ["O", 0.1036, 0.4758, 0.4166], ["Ga", 0.6695, 0.6648, 0.0582], ["O", 0.2309, 0.3575, 0.8518], ["O", 0.2817, 0.3569, 0.3536], ["O", 0.4223, 0.7149, 0.2798], ["O", 0.298, 0.5319, 0.6705], ["Hf", 0.911, 0.3407, 0.2185], ["O", 0.65, 0.0291, 0.9433], ["O", 0.6737, 0.2703, 0.0054], ["Hf", 0.3765, 0.3953, 0.9683], ["O", 0.0742, 0.0335, 0.2175], ["O", 0.4184, 0.2284, 0.9667], ["O", 0.8044, 0.6761, 0.1581], ["O", 0.5877, 0.5945, 0.1768], ["O", 0.8404, 0.4202, 0.3641], ["O", 0.6669, 0.7504, 0.3371]]}, "run_times": ["r²SCAN and HSE06 on the channel's crystal in our DFT code (8 atoms): 41 s on 16 vCPUs (AMD EPYC).", "melt, quench and vibrations of the glass with PET-MAD, 6 runs (108 atoms): 5,828 to 6,264 s each on 4 vCPUs (AMD EPYC).", "r²SCAN relaxation of the glass in our DFT code, 6 runs (108 atoms): 236 to 1,474 s each on 16 vCPUs (AMD EPYC, Intel Xeon).", "levels of the glass in our DFT code, once with HSE06 and twice with dielectric-dependent PBE0, 6 runs (108 atoms): 441 to 980 s each on 16 vCPUs (AMD EPYC, Intel Xeon).", "melt and quench of the insulator on the channel with PET-MAD, 10 runs (243 atoms): 698 to 1,610 s each on 16 vCPUs (AMD EPYC, Intel Xeon).", "r²SCAN relaxation of the stack in our DFT code, 10 runs (243 atoms): 259 to 1,030 s each on 16 vCPUs (AMD EPYC, Intel Xeon)."]}